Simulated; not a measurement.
{"step": "CH2C(O)CHC(CH2)O* → CH2C(O)CHC(CH)O* + H*", "covered_by": "N*, 4 in the cell, or 4.0 a nm²", "face": "Rh(111)", "about": "Part of a network of reactions for the thermal atomic layer deposition of Rh on itself. The slab was cut from the crystal at rev-vdW-DF2's lattice (a = 3.811 Å), and is 6.6 Å thick, with its lowest 50% of atoms held. In rev-vdW-DF2's tests of this slab with Cl, CO and an adatom, a finer k-mesh than the energies' moved an energy of adsorption by up to 0.01 eV (0.6%), a wider cell (where the site was the same) by 0.04 eV (2.1%), and more held layers by 0.06 eV (3.0%), where the percentages are of those energies' mean size. The clean slab has no moment in rev-vdW-DF2, but r²SCAN+rVV10 has a magnetic state that is 3 meV an atom lower, which isn't used.", "method": "Plane-wave PAW DFT in our DFT code. rev-vdW-DF2 made the structures and vibrations, from starts that learned potentials proposed, and r²SCAN+rVV10, optB88-vdW and RPBE are single points on those structures. optB88-vdW is close kin to rev-vdW-DF2, so their agreement shows little. RPBE has no dispersion, so it binds large fragments too weakly, to the slab and to each other. A star marks what is adsorbed. Energies are electronic, with no zero-point energy unless they say so. PET-MAD ran with D3 dispersion. The slab is Rh64, with its lowest 32 atoms held, in a cell of 1.01 nm² by 22.5 Å, with a dipole correction. Its k-mesh is 2×2 shifted for structures and 3×3 shifted for energies, which are extrapolated from a Gaussian smearing of 0.2 eV. Each energy had a search for lower electronic states. rev-vdW-DF2's also tested for a magnet, and the other methods have spin only where it found one. In a bond or a structure the slab's atoms are marked (s) and the layer's (l), and z is from the slab's highest atom under the layer alone. Atoms count as bonded within 1.22 times the sum of their covalent radii plus 0.1 Å, and hollows of different stacking aren't told apart. Wavenumbers are with the slab held still, so by the reduced mass the stretch of a bond to one of its atoms is too low, by up to about half where that atom is much the lighter. The layer is held still too, so the stretch of a heavy atom's bond to one of its light atoms can be several times too low. The layer's copies are spectators, and whatever the equation names is added to them. Every structure has that same count, which stay whole on the slab but are arranged anew, and its energy is taken against the layer alone, as its own search arranged it, which needn't be the lowest way. What is added can squeeze the spectators into the rest of a small cell, which can cost more than on a wide face at this coverage. Only a metal atom that is added, bare or in a complex, may bond to spectators, and not if one of its ligands is their like. Any other bond to one counts as another species, and so as another step. Whether such a layer would form, or last at a process's temperature, isn't tested here. Each reactant and product is at its lowest found, in a cell of its own with the whole layer.", "the_layer_alone_in_rev-vdW-DF2": {"copies_by_their_bonds": {"N to 3 Rh": 4}}, "search": "The learned potential PET-MAD began 18 scans and 40 guesses with the bonds half made, tried tops in 64 further arrangements of the spectators, and refined the lowest. DFT tried 3 of its lowest paths, and a lower one may exist. Moves between sites, of the spectators too, are taken to be faster than the step.", "known_errors": ["Against 15 barriers of small molecules on Ru, Rh, Ir and NiAl, derived from measurements (three are those of functionals that match molecular beams, one of them RPBE), the mean absolute error was 0.41 eV (46% of the mean size) in rev-vdW-DF2, 0.50 (55%) in r²SCAN+rVV10, 0.35 (39%) in optB88-vdW and 0.16 (18%) in RPBE. On average rev-vdW-DF2 put the 7 from the gas 0.56 eV (77%) too low, the 5 splittings on the surface 0.29 eV (31%) too low and the 3 recombinations 0.28 eV (22%) too high. In rev-vdW-DF2, 29 differences between them of over 0.2 eV (0.87 on average) were 58% off, and 86% had the right sign. So rev-vdW-DF2 missed our pass mark (0.2 eV and 25%, with differences under 50% off and 85% right in sign). RPBE met it. Trends between faces are barely tested. No measured case had a halogen, a precursor or a large ligand, or was on Mo or a silicide.", "That check is of clean faces. Among spectators only two values were checked, water's binding among O on Ru and CO's barrier to burning among O on Rh (with 0.44 of a layer, against the measured 0.5), and the mean absolute error was 0.18 eV (20% of the mean size) in rev-vdW-DF2, 0.33 (37%) in r²SCAN+rVV10, 0.18 (21%) in optB88-vdW and 0.27 (30%) in RPBE. These are too few for a pass.", "A lower arrangement may exist. A fragment that is no step's reactant has seldom had such a start.", "Of 161 random states and tops on covered faces, a search twice as long from another seed found one lower by over 0.1 eV for 29 (18%), by 1.12 eV at most, and only a higher one for 25. It found one for 1 of the 2 that had none.", "In 14 random cases with no spin in the narrower cells, VASP's r²SCAN+rVV10 gave the saddles' heights over their two ends within 0.008 eV of this program's on average (1.0% of their mean size), and 0.04 eV at worst."], "outcome": "The top is a saddle that was converged on DFT's forces, with a negative curvature along its mode. DFT relaxations from its two sides gave the structures before and after it. Those could stop at 0.05 eV/Å, so either may be a shelf and no true minimum.", "top_above_the_reactants_eV": {"covered": {"rev-vdW-DF2": 1.26, "r²SCAN+rVV10": 1.38, "optB88-vdW": 1.34, "RPBE": 1.12, "range": "0.26 eV, 20% of their mean size (0.12 eV without RPBE)"}, "clean": {"rev-vdW-DF2": 1.13, "r²SCAN+rVV10": 1.24, "optB88-vdW": 1.2, "RPBE": 0.99}}, "top_above_the_products_eV": {"covered": {"rev-vdW-DF2": 0.38, "r²SCAN+rVV10": 0.4, "optB88-vdW": 0.37, "RPBE": 0.36, "range": "0.04 eV, 11% of their mean size (0.03 eV without RPBE)"}, "clean": {"rev-vdW-DF2": 0.58, "r²SCAN+rVV10": 0.61, "optB88-vdW": 0.58, "RPBE": 0.61}}, "reaction_energy_eV": {"covered": {"rev-vdW-DF2": 0.88, "r²SCAN+rVV10": 0.98, "optB88-vdW": 0.97, "RPBE": 0.75, "range": "0.23 eV, 26% of their mean size (0.10 eV without RPBE)", "signs": "agree"}, "clean": {"rev-vdW-DF2": 0.54, "r²SCAN+rVV10": 0.63, "optB88-vdW": 0.62, "RPBE": 0.38}}, "rise_of_the_top_from_the_clean_face_eV": {"rev-vdW-DF2": 0.41, "r²SCAN+rVV10": 0.44, "optB88-vdW": 0.39, "RPBE": 0.5, "range": "0.11 eV, 25% of their mean size (0.05 eV without RPBE)", "signs": "agree"}, "rates": {"about": "By transition-state theory, at kT/h over the highest in free energy of the top and the two sides, with no tunnelling, diffusion or count of equivalent paths. Where two fragments meet, a constant is per site, and is to be multiplied by both coverages. The adsorbate's atoms vibrate harmonically on a rigid slab, with imaginary modes and those under 50 cm⁻¹ raised to that, which understates the entropy of what is loosely bound. They leave out the layer's own vibrations and the entropy of its arrangements.", "°C": [200, 300, 400], "forward": {"rev-vdW-DF2_zero_point_change_to_the_top_eV": -0.17, "rev-vdW-DF2_prefactor_over_the_top_at_300_°C_per_s": "2.9e+13", "log10_rate_constant_per_s": {"rev-vdW-DF2": [1.7, 3.9, 5.4], "r²SCAN+rVV10": [0.5, 2.8, 4.5], "optB88-vdW": [0.9, 3.2, 4.8], "RPBE": [3.2, 5.1, 6.4], "range": [2.7, 2.3, 1.9], "range_without_RPBE": [1.2, 1.1, 0.9]}}, "backward": {"rev-vdW-DF2_zero_point_change_to_the_top_eV": -0.01, "rev-vdW-DF2_prefactor_over_the_top_at_300_°C_per_s": "9.3e+12", "log10_rate_constant_per_s": {"rev-vdW-DF2": [9.0, 9.7, 10.2], "r²SCAN+rVV10": [8.7, 9.5, 10.1], "optB88-vdW": [9.1, 9.8, 10.4], "RPBE": [9.2, 9.9, 10.4], "range": [0.5, 0.4, 0.3], "range_without_RPBE": [0.4, 0.3, 0.3]}}}, "in_rev-vdW-DF2": {"apart": {"CH2C(O)CHC(CH2)O*": "C to 1 Rh (×4); O to 1 Rh (×2)", "CH2C(O)CHC(CH)O*": "C to 2 Rh; C to 1 Rh (×2); O to 1 Rh", "H*": "H to 3 Rh"}, "along_the_path": {"before": {"eV_against_the_top_on_the_structures_mesh": -0.26, "parting_C1–H2_Å": 1.17, "bonded": "C to 2 Rh; H to 1 Rh; C to 1 Rh (×3); O to 1 Rh"}, "top": {"eV_against_the_top_on_the_structures_mesh": 0.0, "parting_C1–H2_Å": 1.62, "bonded": "C to 2 Rh; H to 1 Rh; C to 1 Rh (×3); O to 1 Rh"}, "after": {"eV_against_the_top_on_the_structures_mesh": -0.42, "parting_C1–H2_Å": 2.85, "bonded": "C to 2 Rh; H to 3 Rh; C to 1 Rh (×2); O to 1 Rh"}}, "at_the_top": {"bonds_to_the_slab_Å": {"C1–Rh(s)": [2.09, 2.12], "H2–Rh(s)": [1.61], "C6–Rh(s)": [2.11], "C8–Rh(s)": [2.54], "C9–Rh(s)": [2.14], "O12–Rh(s)": [2.03]}, "own_bonds_Å": {"C1–C4": 1.48, "C4–O5": 1.22, "C4–C6": 1.51, "C6–C8": 1.47, "C8–C9": 1.45, "C8–O12": 1.31}, "bader_charge_e": -0.56, "bader_charges_e": {"C1": -0.25, "C4": 0.97, "O5": -1.05, "C6": -0.12, "C8": 0.66, "C9": -0.11, "O12": -1.0}, "work_function_eV": {"the_layer_alone": 5.8, "with_it": 5.95}, "wavenumbers_cm-1": "739i 62 115 127 216 279 302 319 361 391 398 442 472 569 612 638 683 739 824 879 891 939 950 994 1115 1158 1211 1256 1305 1422 1627 1905 2963 2993 3018 3106", "to_the_nearest_spectators_Å": ["H3–N(l) 2.72", "O12–N(l) 3.39", "H10–N(l) 3.43"], "structure_Å": "C1 0.00 0.00 1.67; H2 -1.60 -0.22 1.65; H3 -0.01 0.95 2.22; C4 0.39 -1.11 2.57; O5 0.85 -0.89 3.69; C6 0.26 -2.52 2.06; H7 -0.60 -3.07 2.49; C8 1.49 -3.33 2.06; C9 2.80 -2.73 2.15; H10 3.59 -3.43 2.45; H11 2.88 -1.75 2.62; O12 1.37 -4.63 1.96; Rh(s) -1.31 -0.23 0.07; Rh(s) 1.34 -0.13 0.03; Rh(s) 0.01 -2.53 -0.04; Rh(s) 2.77 -2.50 0.03; Rh(s) 1.36 -4.81 -0.06; N(l) -1.34 2.98 0.98; N(l) -1.43 -6.30 1.04; N(l) 6.76 -3.27 1.15"}}, "run_times": ["a search for a fragment's layers with the learned potential PET-MAD (84 atoms): 974 s on 16 vCPUs (AMD EPYC).", "anneals by molecular dynamics, and relaxations with a learned potential, and not DFT (68 atoms): 95 s on one shared H100.", "relaxations with a learned potential, and not DFT (68 atoms): 1 s on one shared H100.", "rev-vdW-DF2 relaxation of a slab in our DFT code, 4 runs (68 atoms): 28 to 37 s each on 16 vCPUs (AMD EPYC).", "rev-vdW-DF2 single point on a slab in our DFT code, with a search for lower electronic states, 3 runs (68 to 80 atoms): 59 to 770 s each on 16 vCPUs (AMD EPYC, Intel Xeon).", "a search for a fragment's poses with the learned potential PET-MAD (76 atoms): 205 s on 16 vCPUs (AMD EPYC).", "a search for a step's saddles with the learned potential PET-MAD, 2 runs (76 to 80 atoms): 1,432 to 1,859 s each on 16 vCPUs (AMD EPYC, Intel Xeon).", "a search for a fragment's poses among spectators with the learned potential PET-MAD (80 atoms): 192 s on 16 vCPUs (Intel Xeon).", "rev-vdW-DF2 search for a saddle and its ends in our DFT code, with the learned potential PET-MAD choosing the steps (80 atoms): 549 s on 16 vCPUs (AMD EPYC).", "r²SCAN+rVV10 single point on a slab in our DFT code, with a search for lower electronic states, 2 runs (68 to 80 atoms): 112 to 156 s each on 16 vCPUs (AMD EPYC).", "optB88-vdW single point on a slab in our DFT code, with a search for lower electronic states, 2 runs (68 to 80 atoms): 33 to 154 s each on 16 vCPUs (AMD EPYC, Intel Xeon).", "RPBE single point on a slab in our DFT code, with a search for lower electronic states, 2 runs (68 to 80 atoms): 34 to 49 s each on 16 vCPUs (AMD EPYC).", "rev-vdW-DF2 force constants of an adsorbate by finite differences in our DFT code, 2 runs (80 atoms): 531 to 540 s each on 16 vCPUs (AMD EPYC)."]}